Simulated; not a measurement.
{"formula": "Zn2AuInS4", "space_group": "I-42m", "property": "electric field gradients and quadrupole couplings", "method": {"name": "r²SCAN", "program": "dft", "known_error": "These runs use's own PAW data, which differ from the ground state's."}, "notes": ["The gradients are for atoms at rest. Vzz is the tensor's principal value of largest size. A coupling is the size of eQVzz/h, for the isotope's tabulated quadrupole moment Q (Stone, IAEA, INDC(NDS)-0833, 2021).", "Spin–orbit coupling is left out, which can move the gradients at and beside Au and In. In our tests it moved some heavy elements' by next to nothing, and Bi's in Bi₂Se₃ by over half."], "values": {"sites": {"Zn": {"Vzz_1e21_V_per_m2": 1.4, "asymmetry": 0.0, "isotope": "67Zn", "quadrupole_coupling_size_MHz": 4.14, "highest_NQR_line_MHz": 1.24}, "Au": {"Vzz_1e21_V_per_m2": -2.67, "asymmetry": 0.0, "Vzz_axis": "along c", "isotope": "197Au", "quadrupole_coupling_size_MHz": 35.3, "highest_NQR_line_MHz": 17.6}, "In": {"Vzz_1e21_V_per_m2": -5.75, "asymmetry": 0.0, "isotope": "115In", "quadrupole_coupling_size_MHz": 107, "highest_NQR_line_MHz": 17.9}, "S": {"Vzz_1e21_V_per_m2": 3.59, "asymmetry": 0.46, "isotope": "33S", "quadrupole_coupling_size_MHz": 6.02, "highest_NQR_line_MHz": 3.11}}}, "structure": {"cell": {"a": 5.559, "c": 11.249}, "sites": [["Zn", "4d", 0, 0.5, 0.25], ["Au", "2a", 0, 0, 0], ["In", "2b", 0, 0, 0.5], ["S", "8i", 0.2479, 0.2479, 0.3644]], "relaxed_in": "r²SCAN", "starting_structure": "a calculated one from the Alexandria database"}, "ground_state": {"method": "r²SCAN", "program": "dft", "energy_above_hull_meV_per_atom": 85, "magnetic_order": "none"}, "notes_on_the_results": {"notes": ["By Löwdin's projections in the DFT code, Au's d orbitals hold 9.81 electrons, and dxy + dx²−y² − (dxz + dyz)/2 − dz² is +0.02, with z along the axis of Vzz. These counts move charge from anions to cations, so they compare only between sites with like neighbours, and to about 0.03 electron. A positive imbalance makes Vzz more positive, but uneven p orbitals, which aren't counted, often outweigh it.", "The gradient at Au is less sure than the known error says. Those of linear gold(I) were 11 to 38% too small, and those of square-planar gold(III) up to 1.9 mm/s off, most of all where the measured one is near zero.", "The remaining notes are on the crystal's structure and ground state.", "At its size, the gap in r²SCAN is typically 20 to 40% too narrow, by our tests, and can be under half the real one."]}, "run_times": {"this_property": ["r²SCAN single point with electric field gradients (8 atoms, 245 k-points): 18 s on 4 vCPUs (Intel Xeon).", "r²SCAN single point (8 atoms, 245 k-points): 13 s on 4 vCPUs (AMD EPYC).", "Together these used 2.1 vCPU-minutes."]}}